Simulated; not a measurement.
{"material": "amorphous Al₄₂Ba₃₅Si₂₃ oxide", "family": "silicate glasses and oxynitrides", "design": {"base": "Al", "second": "Si", "second_percent": 23, "third": "Ba", "third_percent": 35, "fourth": null, "fourth_percent": 0, "nitrogen": 0}, "nominal_atomic_percent": {"Al": 17.21, "Ba": 14.34, "O": 59.02, "Si": 9.43}, "method": "One cell of this glass, which learned potentials quenched from the melt and DFT then relaxed. One cell's values scatter about the glass's. Springs kept the hot anions from pairing. So fast a quench leaves more disorder than a real glass has, and the composition may really crystallise or unmix. VASP then calculated the cells in r²SCAN+rVV10 at one k-point, without spin. A cell counts as relaxed if no force is over 0.15 eV/Å. A learned potential proposes how the ions follow a strain or a field, and directions in which it slides are pinned. That can leave one cell's modulus a fifth too high. The moduli are Voigt's averages, an upper bound. Neighbours are counted within 1.32 times the cation's usual distance to its three nearest anions, and their means are over the cations. The mean bond length averages each kind of bond's median. The formation energy is from the elements' crystals and molecules, whose runs had their own cutoff and k-meshes, with no correction. The electrons' responses are plain r²SCAN's. The spectrum is of independent electrons on a finer mesh, with the empty bands raised by HSE06's shift. Tauc's line is fitted where α is 30,000 to 200,000 per cm, and no gap is given where it ends well below the cells' lowest transitions. The index is at 633 nm, from ε∞ in a finite field, with that spectrum's dispersion.", "check_against_measurements": {"summary": "Against measurements on dense films and bulk glasses of oxides and oxynitrides, this method's mean error, and its root-mean-square error in a change, were: density 1% low and 5% (45 cases); Young's modulus 18% low and 21% (29 cases); index 1% high and 3% (34 cases); dielectric constant κ 3% low and 37% (76 cases); Tauc gap 13% low and 23% (31 cases, and 1 with no value). Over amorphous materials of all sorts, they were 1% high and 2% for 50 bond lengths, and 1% high and 13% for 53 coordination numbers. No formation energy or thermal conductivity was compared.", "properties": {"density": {"bar": "met", "least_change_taken_as_resolved": "12%"}, "Young's modulus": {"bar": "missed, with an error in a change of 21% (23% among films), against a bar of 11% and 64% for predicting no change", "least_change_taken_as_resolved": "26%"}, "refractive index": {"bar": "missed, with an error in a change of 4.1% among films, against a bar of 3.5% and 19% for predicting no change", "least_change_taken_as_resolved": "7%"}, "dielectric constant κ": {"bar": "missed, with an error in a change of 37% (45% among films), against a bar of 15% and 90% for predicting no change", "least_change_taken_as_resolved": "45%"}, "Tauc gap": {"bar": "missed, with an error in a change of 23%, against a bar of 9% and 39% for predicting no change", "least_change_taken_as_resolved": "26%"}, "mean bond length": {"bar": "missed, with an error in a change of 2.7% among films, against a bar of 2% and 22% for predicting no change", "least_change_taken_as_resolved": "4%"}, "mean coordination number": {"bar": "missed, with an error in a change of 13% (15% among films), against a bar of 10% and 69% for predicting no change", "least_change_taken_as_resolved": "17%"}}}, "atoms_in_the_cell": {"Al": 18, "Ba": 15, "O": 62, "Si": 10}, "density_g_per_cm3": 3.957, "youngs_modulus_gpa": 62.262, "mean_coordination": 5.209, "mean_bond_length_angstrom": 2.266, "formation_energy_ev_per_atom": -3.239, "static_dielectric_constant": 10.28, "refractive_index": 1.679, "tauc_gap_ev": 5.865, "bulk_modulus_gpa": 60.874, "shear_modulus_gpa": 23.415, "electronic_dielectric_constant": 2.767, "hse06_gap_between_levels_at_gamma_ev": 5.306, "failures": [], "structure_from_the_learned_potential": {"cubic_cell_side_angstrom": 11.73, "positions_angstrom": {"Al": [[9.78, 4.032, 4.256], [0.459, 1.923, 0.924], [5.313, 4.02, 2.024], [0.912, 3.092, 4.015], [8.094, 7.863, 10.923], [10.602, 6.325, 0.515], [4.972, 10.405, 1.982], [2.961, 3.767, 11.156], [0.837, 9.38, 6.01], [6.766, 10.535, 10.56], [3.688, 10.533, 10.951], [7.542, 5.324, 0.118], [5.297, 11.345, 8.268], [3.55, 1.409, 8.939], [3.252, 7.517, 5.353], [10.254, 6.65, 9.274], [11.583, 9.125, 1.759], [0.498, 0.224, 8.221]], "Ba": [[6.811, 10.336, 5.044], [8.936, 11.384, 1.032], [11.548, 3.632, 9.816], [4.663, 5.177, 8.477], [6.386, 2.332, 10.868], [3.265, 1.453, 2.026], [2.273, 6.373, 1.6], [10.34, 0.73, 4.11], [9.475, 10.013, 8.287], [8.635, 6.817, 6.596], [6.929, 2.751, 6.253], [0.395, 6.052, 5.974], [6.801, 6.687, 3.455], [3.057, 0.757, 5.734], [1.921, 7.615, 9.405]], "O": [[1.998, 1.114, 8.252], [5.128, 1.21, 4.365], [1.024, 0.356, 0.425], [1.632, 10.298, 4.699], [8.125, 9.574, 11.118], [9.457, 5.083, 8.949], [11.617, 11.427, 9.807], [5.23, 9.527, 10.79], [5.97, 2.363, 2.174], [4.49, 3.781, 6.126], [5.568, 8.793, 1.586], [4.47, 7.69, 8.189], [9.422, 10.475, 5.408], [2.003, 8.12, 6.434], [11.298, 6.393, 10.64], [10.998, 1.368, 7.63], [2.001, 10.062, 10.712], [6.292, 11.402, 2.561], [7.915, 2.851, 8.81], [1.521, 2.986, 0.066], [7.739, 1.158, 4.041], [11.265, 9.945, 0.216], [4.035, 11.195, 0.755], [0.428, 10.51, 7.251], [2.778, 8.018, 3.735], [10.433, 9.817, 2.971], [4.828, 10.164, 7.072], [9.857, 2.86, 5.673], [11.16, 7.31, 7.973], [3.979, 3.857, 0.896], [0.05, 3.904, 7.301], [9.49, 3.074, 2.794], [4.85, 1.225, 7.693], [8.869, 7.701, 9.394], [10.801, 4.677, 1.062], [10.472, 2.108, 0.569], [3.833, 2.748, 9.988], [8.83, 6.624, 0.293], [2.631, 3.401, 4.163], [8.571, 5.188, 4.615], [3.796, 10.437, 3.306], [6.932, 0.148, 11.585], [4.92, 7.99, 5.582], [6.879, 11.018, 8.882], [4.804, 4.714, 3.58], [3.743, 7.613, 0.006], [7.047, 4.942, 10.192], [7.138, 5.035, 7.593], [2.514, 5.205, 10.298], [6.424, 5.199, 1.435], [4.143, 11.593, 9.643], [6.469, 7.278, 11.304], [1.502, 9.539, 2.129], [11.47, 7.406, 1.556], [3.019, 5.776, 5.273], [8.445, 3.783, 0.378], [6.914, 8.596, 7.091], [11.174, 8.532, 5.22], [11.52, 4.41, 4.099], [0.57, 2.036, 5.424], [0.737, 2.002, 2.656], [8.593, 8.326, 4.25]], "Si": [[0.631, 10.876, 11.158], [11.228, 2.597, 6.58], [9.905, 9.236, 4.452], [6.32, 1.178, 3.277], [5.223, 8.179, 0.088], [3.779, 4.385, 4.837], [7.941, 4.45, 8.884], [2.413, 9.588, 3.447], [9.758, 3.449, 1.246], [5.298, 8.546, 7.12]]}}, "structure_relaxed_by_dft": {"cubic_cell_side_angstrom": 11.702, "positions_angstrom": {"Al": [[9.737, 4.016, 4.238], [0.451, 1.909, 0.921], [5.309, 4.019, 2.013], [0.908, 3.081, 4.002], [8.096, 7.86, 10.886], [10.585, 6.314, 0.524], [4.964, 10.367, 1.976], [2.953, 3.757, 11.128], [0.837, 9.358, 6.013], [6.741, 10.516, 10.543], [3.664, 10.49, 10.924], [7.509, 5.343, 0.101], [5.275, 11.319, 8.249], [3.538, 1.411, 8.92], [3.258, 7.496, 5.347], [10.249, 6.642, 9.245], [11.551, 9.102, 1.773], [0.487, 0.234, 8.213]], "Ba": [[6.775, 10.317, 5.037], [8.897, 11.372, 1.061], [11.536, 3.653, 9.802], [4.646, 5.131, 8.437], [6.376, 2.331, 10.824], [3.261, 1.451, 2.023], [2.263, 6.318, 1.595], [10.336, 0.718, 4.108], [9.425, 10.041, 8.252], [8.623, 6.802, 6.582], [6.917, 2.722, 6.226], [0.392, 6.046, 5.924], [6.766, 6.689, 3.455], [3.06, 0.761, 5.717], [1.913, 7.594, 9.353]], "O": [[1.982, 1.13, 8.241], [5.139, 1.209, 4.36], [1.023, 0.346, 0.421], [1.635, 10.274, 4.706], [8.103, 9.566, 11.094], [9.431, 5.084, 8.918], [11.571, 11.39, 9.788], [5.214, 9.496, 10.756], [5.969, 2.363, 2.161], [4.477, 3.739, 6.105], [5.564, 8.758, 1.576], [4.467, 7.655, 8.182], [9.383, 10.459, 5.411], [2.01, 8.101, 6.426], [11.281, 6.384, 10.62], [10.956, 1.369, 7.619], [1.982, 10.014, 10.688], [6.281, 11.371, 2.547], [7.891, 2.838, 8.772], [1.527, 2.967, 0.078], [7.749, 1.14, 4.014], [11.221, 9.908, 0.228], [4.012, 11.149, 0.758], [0.424, 10.495, 7.241], [2.771, 7.989, 3.73], [10.398, 9.802, 2.972], [4.806, 10.133, 7.059], [9.828, 2.857, 5.662], [11.17, 7.265, 7.939], [3.969, 3.857, 0.892], [0.069, 3.906, 7.282], [9.441, 3.064, 2.778], [4.834, 1.226, 7.677], [8.878, 7.709, 9.361], [10.782, 4.661, 1.055], [10.438, 2.095, 0.562], [3.836, 2.742, 9.972], [8.82, 6.619, 0.286], [2.621, 3.397, 4.135], [8.536, 5.181, 4.596], [3.807, 10.401, 3.316], [6.904, 0.156, 11.573], [4.93, 7.964, 5.575], [6.857, 11.01, 8.868], [4.793, 4.705, 3.566], [3.739, 7.564, 0.002], [7.021, 4.936, 10.148], [7.119, 5.022, 7.546], [2.48, 5.175, 10.252], [6.404, 5.208, 1.427], [4.116, 11.56, 9.623], [6.477, 7.251, 11.268], [1.491, 9.544, 2.137], [11.453, 7.38, 1.584], [3.027, 5.758, 5.279], [8.413, 3.793, 0.36], [6.915, 8.594, 7.104], [11.143, 8.522, 5.215], [11.478, 4.387, 4.073], [0.57, 2.029, 5.413], [0.731, 1.981, 2.653], [8.555, 8.313, 4.25]], "Si": [[0.615, 10.833, 11.135], [11.199, 2.597, 6.569], [9.871, 9.222, 4.45], [6.323, 1.177, 3.26], [5.216, 8.141, 0.075], [3.774, 4.366, 4.821], [7.92, 4.442, 8.845], [2.412, 9.565, 3.45], [9.722, 3.442, 1.231], [5.297, 8.52, 7.119]]}}, "run_times": ["melt and quench on the learned potential PET-MAD-S 1.6 (with VASP's single points, to correct its pressure), 6 runs (98 to 105 atoms): 4,172 to 11,579 s each on 4 vCPUs (AMD EPYC, Intel Xeon).", "r²SCAN+rVV10 relaxation in VASP, 6 runs (98 to 105 atoms): 538 to 1,623 s each on 16 vCPUs (AMD EPYC, Intel Xeon).", "r²SCAN response to a field in VASP, 4 runs (98 to 105 atoms): 1,173 to 1,836 s each on 16 vCPUs (AMD EPYC).", "r²SCAN+rVV10 force constants in VASP, 4 runs (98 to 105 atoms): 520 to 1,247 s each on 16 vCPUs (AMD EPYC, Intel Xeon).", "r²SCAN+rVV10 elastic constants in VASP, 5 runs (98 to 105 atoms): 836 to 1,800 s each on 16 vCPUs (AMD EPYC, Intel Xeon).", "HSE06 levels in VASP, 4 runs (98 to 105 atoms): 184 to 355 s each on 16 vCPUs (AMD EPYC, Intel Xeon).", "r²SCAN optical spectrum in VASP, 4 runs (98 to 105 atoms): 561 to 1,438 s each on 16 vCPUs (AMD EPYC, Intel Xeon).", "r²SCAN+rVV10 elastic constants in VASP, with no result: 815 s on 16 vCPUs (Intel Xeon)."]}